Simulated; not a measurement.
{"series": "Capture at the levels of Pt_Si–Na_i in silicon", "what_changes": "the charge", "about": "These values are gathered from the members' own records, and the series may have further members that aren't given here. A pair of members is compared in the methods that have both. The methods disagree on it if two put it in opposite orders, each by more than any stated margin, and it's otherwise too close to tell if one is within that margin. Signs are counted likewise. A percentage is null where the mean size is within the margin. Agreement between methods doesn't show that they're right.", "quantities": [{"quantity": "the level above the valence band, in eV", "methods_and_checks": ["DFT, in supercells of 120 to 224 sites, with the screened hybrid HSE06, r²SCAN with 1/ε∞ of exact exchange (DD-r²SCAN), the middle-range hybrid HISS and plain r²SCAN. Each has its own band edges and its own curves, along the line between the two charges' minima. A small v is a vacancy. HSE06's levels passed their lab check, missing 55 measured ones, mostly in Si, Ge and GaN, by 0.13 eV on average (10% of the gap), while HISS's and r²SCAN's failed it. HSE06's differences within a host missed by 0.14 eV, nearly their own mean size, its only three in oxides were about 0.4 eV too shallow, and no gate oxide or silicon nitride was checked."], "members": [{"member": "(+2/+1)", "note": "Its own record has further notes. It's outside the gap in HSE06 and r²SCAN.", "HSE06": 0.0, "DD-r²SCAN": 0.03, "HISS": 0.1, "r²SCAN": -0.09}, {"member": "(+1/0)", "note": "Its own record has further notes.", "HSE06": 0.53, "HISS": 0.65, "r²SCAN": 0.35}, {"member": "(0/-1)", "note": "Its own record has further notes.", "HSE06": 0.88, "DD-r²SCAN": 0.9, "HISS": 1.08, "r²SCAN": 0.7}]}, {"quantity": "the mean of the two charges' relaxation energies, in eV", "methods_and_checks": ["DFT, in supercells of 120 to 224 sites, with the screened hybrid HSE06, r²SCAN with 1/ε∞ of exact exchange (DD-r²SCAN), the middle-range hybrid HISS and plain r²SCAN. Each has its own band edges and its own curves, along the line between the two charges' minima. A small v is a vacancy. These missed their lab check: 20 in HSE06, mostly in GaN, were too large by 0.17 eV on average (53% of their mean), as an offset and not a factor, though changes within a host were good to 28%."], "members": [{"member": "(+2/+1)", "note": "Its own record has further notes.", "HSE06": 0.14, "DD-r²SCAN": 0.13, "HISS": 0.17, "r²SCAN": 0.11}, {"member": "(+1/0)", "note": "Its own record has further notes.", "HSE06": 0.15, "DD-r²SCAN": 0.14, "HISS": 0.17, "r²SCAN": 0.12}, {"member": "(0/-1)", "note": "Its own record has further notes.", "HSE06": 0.14, "DD-r²SCAN": 0.13, "HISS": 0.15, "r²SCAN": 0.11}], "agreement": {"margin": 0.03, "all methods": {"on_each_member's_sign": {"agree": 3, "disagree": 0}, "on_each_pair's_order": {"agree": 0, "disagree": 0, "too_close_to_tell": 3}}, "DD-r²SCAN against HSE06": {"on_each_member's_sign": {"agree": 3, "disagree": 0}, "on_each_pair's_order": {"agree": 0, "disagree": 0, "too_close_to_tell": 3}, "mean_difference": -0.01, "mean_absolute_difference_as_percent_of_the_mean_size": 7.0, "mean_absolute_difference_in_changes_between_members_as_percent_of_their_mean_size": null}, "HISS against HSE06": {"on_each_member's_sign": {"agree": 3, "disagree": 0}, "on_each_pair's_order": {"agree": 0, "disagree": 0, "too_close_to_tell": 3}, "mean_difference": 0.02, "mean_absolute_difference_as_percent_of_the_mean_size": 14.0, "mean_absolute_difference_in_changes_between_members_as_percent_of_their_mean_size": null}, "r²SCAN against HSE06": {"on_each_member's_sign": {"agree": 3, "disagree": 0}, "on_each_pair's_order": {"agree": 0, "disagree": 0, "too_close_to_tell": 3}, "mean_difference": -0.03, "mean_absolute_difference_as_percent_of_the_mean_size": 20.9, "mean_absolute_difference_in_changes_between_members_as_percent_of_their_mean_size": null}}}, {"quantity": "the classical barrier to capturing an electron, in eV, where the level is in the gap and the curves give one under 2.5", "methods_and_checks": ["DFT, in supercells of 120 to 224 sites, with the screened hybrid HSE06, r²SCAN with 1/ε∞ of exact exchange (DD-r²SCAN), the middle-range hybrid HISS and plain r²SCAN. Each has its own band edges and its own curves, along the line between the two charges' minima. A small v is a vacancy. These missed their lab check: half of 16 in HSE06 were 0.12 to 2.3 eV where the measured activation energy is under 0.09, so a high one doesn't show that the real capture is slow."], "members": [{"member": "(+2/+1)", "note": "Its own record has further notes."}, {"member": "(+1/0)", "note": "Its own record has further notes. HSE06's, DD-r²SCAN's, HISS's and r²SCAN's rest on an extended curve."}, {"member": "(0/-1)", "note": "Its own record has further notes.", "HSE06": 0.04, "DD-r²SCAN": 0.04, "HISS": 0.09, "r²SCAN": 0.0}]}, {"quantity": "the classical barrier to capturing a hole, in eV, where the level is in the gap and the curves give one under 2.5", "methods_and_checks": ["DFT, in supercells of 120 to 224 sites, with the screened hybrid HSE06, r²SCAN with 1/ε∞ of exact exchange (DD-r²SCAN), the middle-range hybrid HISS and plain r²SCAN. Each has its own band edges and its own curves, along the line between the two charges' minima. A small v is a vacancy. These missed their lab check: half of 16 in HSE06 were 0.12 to 2.3 eV where the measured activation energy is under 0.09, so a high one doesn't show that the real capture is slow."], "members": [{"member": "(+2/+1)", "note": "Its own record has further notes.", "DD-r²SCAN": 0.02, "HISS": 0.01}, {"member": "(+1/0)", "note": "Its own record has further notes. HSE06's is not found, as the level stops moving."}, {"member": "(0/-1)", "note": "Its own record has further notes. HSE06's, DD-r²SCAN's, HISS's and r²SCAN's rest on an extended curve."}]}]}